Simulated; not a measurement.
{"formula": "Hf2Ge", "space_group": "P-62m", "property": "Bader charges", "method": {"name": "r²SCAN, with Bader's analysis of the density", "program": "our DFT code", "known_error": "In our tests on over 100 crystals, our DFT code's and VASP's mean charges of an element differed by 0.01 e in the median, and by about 0.3 e at most, in perchlorates, where our DFT code's match a calculation with all the electrons."}, "notes": ["Sites are numbered by element in the order of the structure's list, and are given only where an element's atoms differ by 0.05 e or more.", "A Bader charge is not an oxidation state: in a salt it's usually smaller, and in an alloy it also counts how the atoms share the space.", "Our own script averages the atoms' charges, and gives any maximum of the density on a bond between two like atoms of a non-metal or metalloid to those atoms.", "Electrons between the atoms, as in an electride, count as an atom's unless the density has a maximum there.", "The values leave out spin–orbit coupling."], "caution": "The crystal's structure or ground state is in some doubt; see the notes after the results.", "values": {"mean_charges_e": {"Hf": 0.97, "Ge": -1.94}, "charges_of_unlike_sites_e": {"Hf1": 1.03, "Hf2": 0.91, "Ge1": -2.06, "Ge2": -1.88}, "mean_basin_volumes_Å3": {"Hf": 17.3, "Ge": 23.7}}, "structure": {"cell": {"a": 7.338, "c": 3.747}, "sites": [["Hf", "3f", 0.4046, 0, 0], ["Hf", "3g", 0.7439, 0, 0.5], ["Ge", "1a", 0, 0, 0], ["Ge", "2d", "1/3", "2/3", 0.5]], "relaxed_in": "r²SCAN", "starting_structure": "a calculated one from the Alexandria database"}, "ground_state": {"method": "r²SCAN", "program": "our DFT code", "energy_above_hull_meV_per_atom": 45, "magnetic_order": "none"}, "notes_on_the_results": {"notes": ["The remaining notes are on the crystal's structure and ground state.", "The crystal lies 45 meV per atom above another structure of this formula, one from the Materials Project in space group I4/mcm."]}, "run_times": {"this_property": ["Our DFT code, r²SCAN single point with Bader charges (9 atoms, 637 k-points): 62 s on 4 vCPUs (AMD EPYC)."]}}